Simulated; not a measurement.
{"formula": "SrCuSn2", "space_group": "Cmcm", "property": "shifts of the vibrations at Γ with pressure", "method": {"name": "harmonic modes at Γ, from force constants by perturbation theory in r²SCAN, in cells with 2% less and more volume, with the shape and atoms relaxed", "program": "The DFT code, with our own scripts for the modes and their slopes", "known_error": "In our only test on a metal, Sb, the slope was nearly twice the measured one, while in 14 insulators without moments, half of 62 measured slopes, all under 10 cm⁻¹ per GPa, were met within 0.4."}, "notes": ["A Grüneisen parameter is −d ln ν/d ln V, and a slope is that times the frequency over the bulk modulus, both at zero pressure and 0 K.", "Under 50 cm⁻¹ neither a Grüneisen parameter nor a slope counts as a value, since a small error in the forces can change them much.", "In our tests, two codes' Grüneisen parameters differed by up to 0.15 for lines above 170 cm⁻¹, and mostly by up to 0.4 for those from 90 to 150, and none under 90 was compared. For a line near 90 cm⁻¹ that pressure softens fast, they were −5.9 and −4.4.", "In our tests on 20 non-magnetic metals in r²SCAN, 1.5 times the k-points along each axis changed the highest line's Grüneisen parameter by 3% or less in 18, and by 10 and 14% in the other two.", "The k-points can move a metal's low modes far: in our tests a denser mesh raised one by half in one metal, and made a large imaginary one real in another.", "The values leave out spin–orbit coupling."], "caution": "Some of these results are doubtful; see the notes after them.", "structure": {"cell": {"a": 4.616, "b": 19.429, "c": 4.543}, "sites": [["Sr", "4c", 0, 0.1084, 0.25], ["Cu", "4c", 0, 0.3244, 0.25], ["Sn", "4c", 0, 0.4566, 0.25], ["Sn", "4c", 0, 0.7496, 0.25]], "relaxed_in": "r²SCAN", "starting_structure": "a measured one from the Crystallography Open Database"}, "values": {"highest_mode_slope_cm-1_per_GPa": 6.6, "highest_mode_gruneisen_parameter": 1.79, "least_gruneisen_parameter_of_modes_from_50_cm-1": 0.9, "modes": [{"frequency_cm-1": 44, "symmetry": "B1g", "allowed_in": "Raman", "gruneisen_parameter": null, "slope_cm-1_per_GPa": null, "kinetic_energy_and_motion": "Sn 84%, Sr 16%"}, {"frequency_cm-1": 58, "symmetry": "B3u", "allowed_in": "infrared", "gruneisen_parameter": 1.4, "slope_cm-1_per_GPa": 1.5, "kinetic_energy_and_motion": "Sn 77%, Cu 16%"}, {"frequency_cm-1": 59, "symmetry": "B1g", "allowed_in": "Raman", "gruneisen_parameter": 2.3, "slope_cm-1_per_GPa": 2.5, "kinetic_energy_and_motion": "Cu 68%, Sn 29%"}, {"frequency_cm-1": 60, "symmetry": "B1u", "allowed_in": "infrared", "gruneisen_parameter": 1.1, "slope_cm-1_per_GPa": 1.2, "kinetic_energy_and_motion": "Sn 76%, Cu 16%"}, {"frequency_cm-1": 69, "symmetry": "B3g", "allowed_in": "Raman", "gruneisen_parameter": 0.9, "slope_cm-1_per_GPa": 1.1, "kinetic_energy_and_motion": "Cu 61%, Sn 37%"}, {"frequency_cm-1": 91, "symmetry": "B3g", "allowed_in": "Raman", "gruneisen_parameter": 2.0, "slope_cm-1_per_GPa": 3.4, "kinetic_energy_and_motion": "Sr 92%"}, {"frequency_cm-1": 95, "symmetry": "Ag", "allowed_in": "Raman", "gruneisen_parameter": 1.9, "slope_cm-1_per_GPa": 3.3, "kinetic_energy_and_motion": "Sr 82%, Sn 18%"}, {"frequency_cm-1": 98, "symmetry": "B2u", "allowed_in": "infrared", "gruneisen_parameter": 1.9, "slope_cm-1_per_GPa": 3.4, "kinetic_energy_and_motion": "Sr 58%, Sn 30%"}, {"frequency_cm-1": 103, "symmetry": "Ag", "allowed_in": "Raman", "gruneisen_parameter": 1.8, "slope_cm-1_per_GPa": 3.3, "kinetic_energy_and_motion": "Sn 82%, Sr 18%"}, {"frequency_cm-1": 106, "symmetry": "B1g", "allowed_in": "Raman", "gruneisen_parameter": 1.9, "slope_cm-1_per_GPa": 3.8, "kinetic_energy_and_motion": "Sr 77%, Sn 23%"}, {"frequency_cm-1": 112, "symmetry": "B1u", "allowed_in": "infrared", "gruneisen_parameter": 2.0, "slope_cm-1_per_GPa": 4.1, "kinetic_energy_and_motion": "Sr 70%, Sn 30%"}, {"frequency_cm-1": 116, "symmetry": "B3u", "allowed_in": "infrared", "gruneisen_parameter": 1.9, "slope_cm-1_per_GPa": 4.0, "kinetic_energy_and_motion": "Sr 70%, Sn 30%"}, {"frequency_cm-1": 122, "symmetry": "B2u", "allowed_in": "infrared", "gruneisen_parameter": 1.6, "slope_cm-1_per_GPa": 3.5, "kinetic_energy_and_motion": "Sn 81%, Sr 18%"}, {"frequency_cm-1": 127, "symmetry": "B3u", "allowed_in": "infrared", "gruneisen_parameter": 2.5, "slope_cm-1_per_GPa": 5.8, "kinetic_energy_and_motion": "Cu 68%, Sn 32%"}, {"frequency_cm-1": 138, "symmetry": "Ag", "allowed_in": "Raman", "gruneisen_parameter": 1.6, "slope_cm-1_per_GPa": 3.9, "kinetic_energy_and_motion": "Cu 62%, Sn 38%"}, {"frequency_cm-1": 142, "symmetry": "B1u", "allowed_in": "infrared", "gruneisen_parameter": 1.3, "slope_cm-1_per_GPa": 3.5, "kinetic_energy_and_motion": "Cu 67%, Sn 33%"}, {"frequency_cm-1": 150, "symmetry": "B1g", "allowed_in": "Raman", "gruneisen_parameter": 2.6, "slope_cm-1_per_GPa": 7.1, "kinetic_energy_and_motion": "Sn 64%, Cu 31%"}, {"frequency_cm-1": 160, "symmetry": "B3g", "allowed_in": "Raman", "gruneisen_parameter": 1.7, "slope_cm-1_per_GPa": 5.0, "kinetic_energy_and_motion": "Sn 61%, Cu 38%"}, {"frequency_cm-1": 176, "symmetry": "B3g", "allowed_in": "Raman", "gruneisen_parameter": 1.66, "slope_cm-1_per_GPa": 5.3, "kinetic_energy_and_motion": "Sn 94%"}, {"frequency_cm-1": 186, "symmetry": "B2u", "allowed_in": "infrared", "gruneisen_parameter": 2.09, "slope_cm-1_per_GPa": 7.0, "kinetic_energy_and_motion": "Cu 70%, Sn 28%"}, {"frequency_cm-1": 204, "symmetry": "Ag", "allowed_in": "Raman", "gruneisen_parameter": 1.79, "slope_cm-1_per_GPa": 6.6, "kinetic_energy_and_motion": "Sn 62%, Cu 38%"}], "bulk_modulus_GPa": 55, "percent_change_of_axes_for_1_percent_of_volume": {"a": 0.48, "b": 0.25, "c": 0.27}}, "ground_state": {"method": "r²SCAN", "program": "dft", "energy_above_hull_meV_per_atom": 0, "magnetic_order": "none"}, "notes_on_the_results": {"notes": ["If it's really a metal, free electrons largely hide the infrared lines.", "A separate calculation of its harmonic spectrum, by frozen waves, found no imaginary mode at its own wavevectors."]}, "run_times": {"this_property": ["r²SCAN relaxation in a fixed cell, 6 runs (8 atoms, 448 k-points): from 8 s (1 step) to 19 s (4 steps) on 16 vCPUs (AMD EPYC), summing to 81 s.", "r²SCAN DFPT Γ-point phonons with their ground state, 3 runs (8 atoms, 448 k-points): 12 to 16 min each on 16 vCPUs (AMD EPYC), summing to 43 min.", "Together these used 12 vCPU-hours."]}}